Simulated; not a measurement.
{"formula": "CaV2O6", "space_group": "C2/m", "property": "a calculation that gave no result", "of": {"calculation": "a search for hops corrected by DFT", "settings": {"ion": "O", "by": "vacancy", "directions": 1}}, "method": {"name": "a search for hops corrected by DFT, for the crystal as relaxed in r²SCAN", "program": "UPET 0.3.1, and the DFT code"}, "notes": ["The remaining notes are on the crystal's structure and ground state.", "A crystal with this formula and space group has been made, but this one began from another, predicted structure, and needn't have the same arrangement of atoms.", "In our tests on thirteen oxides of pentavalent V, the gap in r²SCAN was from 13% narrower than the measured one to 30% wider, and more often wider."], "structure": {"cell": {"a": 9.358, "b": 3.579, "c": 7.126, "beta": 111.8}, "sites": [["Ca", "2a", 0, 0, 0], ["V", "4i", 0.1883, 0, 0.6384], ["O", "4i", 0.0308, 0, 0.6928], ["O", "4i", 0.3026, 0, 0.4349], ["O", "4i", 0.3318, 0, 0.8645]], "relaxed_in": "r²SCAN", "starting_structure": "a calculated one from the Alexandria database"}, "ground_state": {"method": "r²SCAN", "program": "dft", "energy_above_hull_meV_per_atom": 7, "magnetic_order": "none"}, "notes_on_the_results": {"notes": ["No barrier is given for O by vacancies, since DFT didn't settle the saddle in 10 steps from the learned potential's structure. The search ran in the learned potential PET-MAD, in a supercell of 54 atoms that repeats every 8.8 Å, with the crystal's lattice held. The vacancy is made by removing O²⁻, against a uniform background charge. As the potential relaxes it in this supercell, without DFT, the vacancy is lowest at O3. It is 0.08 eV higher when split, with one O between two empty sites, O1 and O3, that lie 2.62 Å apart (that O has 1 V at 1.71 Å); 0.12 eV higher at O1; 0.83 eV higher when split, with one O between two empty sites, O2 and O2, that lie 2.39 Å apart (that O has 2 V at 1.75 Å); and 0.87 eV higher at O2. In r²SCAN, O3 is the lowest, and the split form on O1/O3 is 0.16 eV higher, O1 is 0.19 eV higher, the split form on O2/O2 is 0.78 eV higher and O2 is 0.89 eV higher. Energies are counted from the vacancy's lowest form, and the potential's values, in the same supercell, are in brackets. Those values, all of the potential's other figures below and the lengths of the hops come from structures that the potential relaxed and DFT didn't. The vacancy's hop calculated in r²SCAN is one from the split form on O2/O2 to O2, of 1.17 Å, with its saddle at 1.88 eV (0.87). DFT's steps broke off before they had settled the saddle at 1.88 eV, so that energy is only the last step's, and is no result. The potential's own energies, on structures that it relaxed and DFT didn't, give 0.87 eV in this supercell. Taken as they stand, DFT's give a path along b at 1.88 eV. That figure comes from a run that broke down, so it is no result. The potential's own figures are also in doubt, since the vacancy's forms shift against each other by 0.56 eV between supercells of 54 and 324 atoms. Within one search, any second potential only recalculates the energies, with no atom moved, and its figures aren't given here.", "The remaining notes are on the crystal's structure and ground state.", "The crystal lies 7 meV per atom above another structure of this formula, one from the Materials Project in space group C2/m too but 14% larger in volume."]}, "run_times": {"this_calculation": ["The learned potential PET-MAD, relaxations and nudged elastic bands for a vacancy's hops, then single points of the smaller cell in PET-OMat (53 atoms, at least 17 paths, minima and saddles relaxed again with 323 atoms): 64 min on 16 vCPUs (AMD EPYC).", "The learned potential PET-MAD, finite-difference Hessian to precondition DFT's steps, 6 runs (53 atoms): 42 to 53 s each on 4 vCPUs (AMD EPYC), summing to 4.7 min.", "r²SCAN single point, 25 runs (53 atoms, 1 k-point, charged cell): 8 to 17 s each on 4 vCPUs (Intel Xeon), summing to 5.0 min.", "Together these used 18 vCPU-hours."]}}